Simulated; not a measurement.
{"formula": "Zn5In", "space_group": "P4/mmm", "property": "orbital make-up of the electronic states", "method": {"name": "r²SCAN, with Löwdin's projections of the states", "program": "our DFT code", "known_error": "In our tests on 61 crystals, our DFT code and VASP agreed within 0.05 eV on a centre and 1 point on a share nine times in ten, but another choice of orbitals often changes a share by 10 to 60% of itself, and typically moves a centre by 0.1 eV, or by 0.3 for an early metal's d and 0.7 for a metal's p."}, "notes": ["Our DFT code projects the states on free atoms' orbitals, made orthogonal by Löwdin's method, and our own script averages over energy, so counts and shares are approximate.", "A shell's centre is the mean energy of the middle 80% of its filled states, over all its element's atoms, and its marks are the means around their 10% and 90% points. Its count includes its share of the bonds, so a formally empty shell has one too.", "In our tests against measurement (in arXiv:1505.05245 and arXiv:2007.11150), r²SCAN put the d states of Zn and Cd 1.6 to 3.2 eV too high.", "Energies are from the Fermi level, and states are counted down to −17 eV. A shell may have gaps between its marks, so its centre is a mean and needn't be a level. Weight in a distant band can pull a mark far out, and the centre too.", "Densities of states are of both spins, and are converged to about 5%, except beside narrow peaks and in dips. Those at the Fermi level are averaged over about 0.1 eV, so beside a steep edge they take in its tail.", "These states are calculated without spin–orbit coupling, which would split In 5p."], "caution": "Some of these results are doubtful; see the notes after them.", "values": {"filled_shells": {"Zn 3d": {"electrons_per_atom": 10.0, "centre_eV": -7.81, "lower_mark_eV": -8.4, "upper_mark_eV": -7.3}, "In 5s": {"electrons_per_atom": 1.3, "centre_eV": -5.54, "lower_mark_eV": -9.7, "upper_mark_eV": -1.2}, "In 5p": {"electrons_per_atom": 2.5, "centre_eV": -4.12, "lower_mark_eV": -8.5, "upper_mark_eV": -0.8}}, "states_at_the_fermi_level_per_eV_per_atom": 0.28, "mean_states_per_eV_per_atom_in_ranges_from_the_fermi_level": {"−1.5 to 0 eV": 0.3, "−0.3 to 0 eV": 0.28, "0 to 0.3 eV": 0.27, "0 to 1.5 eV": 0.28}, "shares_at_the_fermi_level_percent": {"In 5p": 16, "In 5s": 5, "Zn 3d": 2, "the rest": 76}, "states_at_the_fermi_level_per_eV_per_atom_of_its_element": {"Zn 3d": 0.007, "In 5s": 0.089, "In 5p": 0.27}}, "structure": {"cell": {"a": 2.884, "c": 11.78}, "sites": [["Zn", "1a", 0, 0, 0], ["Zn", "2g", 0, 0, 0.2989], ["Zn", "2h", 0.5, 0.5, 0.151], ["In", "1d", 0.5, 0.5, 0.5]], "relaxed_in": "r²SCAN", "starting_structure": "a calculated one from the Alexandria database"}, "ground_state": {"method": "r²SCAN", "program": "our DFT code", "energy_above_hull_meV_per_atom": 95, "magnetic_order": "none"}, "notes_on_the_results": {"notes": ["Within 1.5 eV of the Fermi level the density of states, per eV and atom and averaged over about 0.1 eV, is highest (0.33) at −0.75 eV. Within 1.5 eV of the Fermi level it is lowest (0.27) at +0.20 eV.", "The rest of the states lies in shells that aren't named, such as most elements' outer s, or in no orbital, as between the atoms. At the Fermi level it is so large that the named shells are a poor description. Most metals' empty p shells aren't projected on, so their neighbours' counts and shares take in part of that weight."]}, "run_times": {"this_property": ["Our DFT code, r²SCAN single point with density of states (6 atoms, 432 k-points, 3,174-point k-mesh for the density of states): 45 s on 4 vCPUs (Intel Xeon)."]}}